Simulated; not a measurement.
{"formula": "YPt2B2C", "space_group": "I4/mmm", "property": "Raman spectrum", "method": {"name": "harmonic modes at Γ, from force constants by perturbation theory in r²SCAN", "program": "The DFT code, with our own scripts for the modes and their symmetries", "known_error": "In our tests on 8 metals, half of 23 measured Raman lines were met within 2.1%, but three were 13 to 15% off."}, "notes": ["Only a few kinds of bond are examined in naming a mode's motion, so it may also stretch others.", "The lines' areas aren't calculated.", "The k-points can move a metal's low modes far: in our tests a denser mesh raised one by half in one metal, and made a large imaginary one real in another.", "The values leave out spin–orbit coupling."], "caution": "Some of these results are doubtful; see the notes after them.", "structure": {"cell": {"a": 3.777, "c": 10.803}, "sites": [["Y", "2a", 0, 0, 0], ["Pt", "4d", 0, 0.5, 0.25], ["B", "4e", 0, 0, 0.3636], ["C", "2b", 0, 0, 0.5]], "relaxed_in": "r²SCAN", "starting_structure": "a calculated one from the Materials Cloud three-dimensional crystals database, as copied in the data set Massive Atomic Diversity"}, "values": {"lines_allowed_by_symmetry": 4, "strongest_line_cm-1": null, "strongest_line_percent_of_area": null, "strongest_line_efficiency_1e-9_per_cm_per_sr": null, "total_efficiency_1e-9_per_cm_per_sr": null, "lines": [{"frequency_cm-1": 60, "symmetry": "B1g", "kinetic_energy_and_motion": "Pt 100%"}, {"frequency_cm-1": 211, "symmetry": "Eg", "kinetic_energy_and_motion": "Pt 97%"}, {"frequency_cm-1": 415, "symmetry": "Eg", "kinetic_energy_and_motion": "B 97%; turns B₂C groups"}, {"frequency_cm-1": 919, "symmetry": "A1g", "kinetic_energy_and_motion": "B 100%; stretches B–C symmetrically"}], "optical_modes_by_where_symmetry_allows_them": {"Raman": "A1g + B1g + 2Eg", "infrared": "3A2u + 3Eu"}}, "ground_state": {"method": "r²SCAN", "program": "dft", "energy_above_hull_meV_per_atom": 62, "magnetic_order": "none"}, "notes_on_the_results": {"notes": ["In r²SCAN the crystal has no gap, so any laser would be in resonance.", "A separate calculation of its harmonic spectrum, by frozen waves, found no imaginary mode at its own wavevectors."]}, "run_times": {"this_property": ["r²SCAN DFPT Γ-point phonons with their ground state (6 atoms, 1,125 k-points): 1.9 min on 16 vCPUs (AMD EPYC)."]}}